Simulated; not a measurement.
{"formula": "InSnSe2", "space_group": "I4mm", "property": "plasma frequency and Fermi velocity", "method": {"name": "r²SCAN+rVV10", "program": "The DFT code and BoltzTraP2 26.3.1", "known_error": "In our tests on 28 metals, its plasma frequencies missed the measured ones by 13% in the median and were mostly too high, most of all in the magnets Fe and FeSn, at 1.7 and 2.6 times the measured."}, "notes": ["BoltzTraP2 interpolated the bands from 187 irreducible k-points. The sums over the Fermi surface are at 300 K, without spin–orbit coupling. The plasma frequency is Drude's, unscreened. All electrons are taken to have one mean free path λ, which isn't calculated. Correlations that make electrons heavier are left out."], "structure": {"cell": {"a": 4.103, "c": 12.224}, "sites": [["In", "2a", 0, 0, 0], ["Sn", "2a", 0, 0, 0.2518], ["Se", "2a", 0, 0, 0.4815], ["Se", "2a", 0, 0, 0.7721]], "relaxed_in": "r²SCAN+rVV10", "starting_structure": "a calculated one from the Alexandria database"}, "values": {"plasma_frequency_eV": 3.86, "rms_fermi_velocity_1e5_m_per_s": 7.27, "resistivity_times_mean_free_path_1e-16_ohm_m2": 24.8, "lowest_plasma_frequency_eV": 2.97, "highest_plasma_frequency_eV": 4.24, "resistivity_times_mean_free_path_along_best_axis_1e-16_ohm_m2": 20.8, "resistivity_times_mean_free_path_along_worst_axis_1e-16_ohm_m2": 39.8}, "ground_state": {"method": "r²SCAN+rVV10", "program": "dft", "energy_above_hull_meV_per_atom": 86, "magnetic_order": "none"}, "notes_on_the_results": {"notes": ["The plasma frequency is 4.24 eV in the ab plane and 2.97 along c, with a root mean square of 3.86. On their own k-mesh, these sums have 0.28 states per eV and atom at the Fermi level.", "The resistivity times λ is 20.8 × 10⁻¹⁶ Ω m² in the ab plane and 39.8 along c, with a harmonic mean of 24.8."]}, "run_times": {"this_property": ["r²SCAN+rVV10 single point with band energies, 3 runs (4 atoms, 512 k-points): from 16 s (bands at 87 k-points) to 36 s (bands at 320 k-points) on 4 vCPUs (Intel Xeon), summing to 74 s.", "BoltzTraP2, band interpolation and Boltzmann transport, 2 runs (4 atoms, 2 bands): 7 s (87 irreducible k-points) and 7 s (187 irreducible k-points) on 4 vCPUs (AMD EPYC).", "Together these used 5.9 vCPU-minutes."]}}